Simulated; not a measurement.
{"formula": "MgAgAu2", "space_group": "I4/mmm", "property": "electron–phonon coupling and superconductivity", "method": {"name": "Harmonic phonons and their coupling to the electrons by linear response in r²SCAN, without spin–orbit coupling, and then the isotropic Eliashberg equations, with an assumed μ* of 0.13, the conventional value (arXiv:cond-mat/9604124), which we take at the phonons' root mean square energy", "program": "dft", "known_error": "In our tests on 39 superconductors it gave 0.3 to 5.5 times the measured transition temperature, and typically 1.3 times, on 20 its λ was typically 1.5 times the value inferred from experiment, and a few metals that hardly superconduct, or don't, got transitions of up to 12 K."}, "notes": ["The mesh of phonons stands for a supercell 12 Å wide. The electrons' smearing of 0.4 eV, with which the phonons were calculated, can hide a weak charge-density wave. For the sums over the Fermi surface, the phonons and their coupling were interpolated onto a much denser mesh.", "Spin–orbit coupling is left out, which may matter with Au.", "A transition temperature of zero means that none was found down to 0.1 K."], "structure": {"cell": {"a": 4.181, "c": 7.927}, "sites": [["Mg", "2a", 0, 0, 0], ["Ag", "2b", 0, 0, 0.5], ["Au", "4d", 0, 0.5, 0.25]], "relaxed_in": "r²SCAN", "starting_structure": "a calculated one from the Open Quantum Materials Database"}, "values": {"electron_phonon_coupling_lambda": 0.27, "lambda_by_the_element_that_moves": {"Mg": 0.04, "Ag": 0.05, "Au": 0.18}, "three_lowest_branches_share_of_lambda_percent": 44, "most_strongly_coupled_share_of_the_zone_that_gives_half_of_lambda_percent": 44, "superconducting_temperature_K": 0.0, "superconducting_temperature_at_other_mu_star_K": {"0.10": 0, "0.16": 0}, "superconducting_temperature_anisotropic_K": 0.0, "sommerfeld_coefficient_with_phonon_enhancement_mJ_per_K2_per_mol_of_formula_units": 3.2, "states_of_both_spins_at_fermi_level_per_eV_per_atom": 0.27, "plasma_energy_eV": 8.6, "root_mean_square_fermi_speed_1e6_m_per_s": 1.36, "coupling_weighted_logarithmic_mean_phonon_energy_meV": 9.5, "coupling_weighted_root_mean_square_phonon_energy_meV": 13, "lambda_times_mean_square_phonon_energy_meV2": 48, "phonon_energy_below_which_half_of_lambda_lies_meV": 8.5, "highest_phonon_energy_meV": 28}, "ground_state": {"method": "r²SCAN", "program": "dft", "energy_above_hull_meV_per_atom": 5, "magnetic_order": "none"}, "notes_on_the_results": {"notes": ["With an eighth of the points on the mesh for the Fermi surface, λ comes out within 1%. The full mesh's density of states is within 3% of the converged one. The phonons' own mesh wasn't refined. At q = (0.5, 0, 0.5) in the reciprocal axes of the cell that is given, where a distortion would double the primitive cell, the phonons are merely interpolated, so an instability there could be missed."]}, "run_times": {"this_property": ["r²SCAN single point (4 atoms, 128 k-points): 6 s on 4 vCPUs (Intel Xeon).", "r²SCAN relaxation (4 atoms, 600 k-points, 6 steps): 12 s on 4 vCPUs (Intel Xeon).", "r²SCAN relaxation (4 atoms, 3,456 k-points, 6 steps): 17 s on 16 vCPUs (Intel Xeon).", "r²SCAN DFPT electron–phonon coupling with its ground state, Boltzmann resistivity and Eliashberg equations (4 atoms, 432 k-points, 16-point q-mesh, 16,000-point fine k- and q-mesh): 1.9 h on 16 vCPUs (Intel Xeon).", "Together these used 31 vCPU-hours."]}}